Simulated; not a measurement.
{"subject": "Diffusion of one Ga adatom on bare WC(0001), ending in W", "series": ["Adatoms on bare WC(0001), ending in W, in which the adatom changes", "Ga adatoms on bare faces of compounds and semiconductors, in which the substrate changes"], "substrate": "The cell has W₄₈C₃₆ and one adatom, in 10.07 × 10.07 Å at 120°, and is 24.0 Å high. The slab was cut from the bulk crystal, with 7 atomic layers, and W outermost on both sides. The lowest 3 are held at the bulk's places. Its lattice constants are r²SCAN+rVV10's. The clean slab was relaxed in each semilocal method, also from one random shake, which found nothing lower by over 0.02 eV.", "method": {"r²SCAN+rVV10": "Plane-wave PAW in the DFT code, with a cutoff of 450 eV (the middle of a smooth one), 3 × 3 k-points centred on Γ, Gaussian smearing of 0.15 eV extrapolated to zero, and a dipole correction. Sites and saddles were run without spin, unless a test of each found a lower magnetic state. Each site and saddle is converged to 0.03 eV/Å on DFT's own forces, and each saddle's DFT curvature along its path is negative or nearly zero, unless a doubt says otherwise. Forces had an SCF tolerance of 1e-6 eV an atom, which is looser than the default. Each energy had the default, and the program's search for lower electronic states.", "rev-vdW-DF2": "Converged in the same way in the same cell, with a cutoff of 420 eV. Its points began at r²SCAN+rVV10's, and it had no search of its own for other sites or paths.", "RPBE": "Converged in the same way in the same cell, with a cutoff of 420 eV. Its points began at r²SCAN+rVV10's, and it had no search of its own for other sites or paths.", "search": "The learned potential PET-MAD-S v1.6.0, corrected to this case's 18 r²SCAN+rVV10 points, proposed the structures. From 6 unlike places it found 3 sites and traced 3 paths between sites. Exchange with the surface's atoms isn't covered. Every energy here is DFT's, but which sites a saddle joins, and the stability of each point in other directions, rest on that corrected potential.", "left_out": "The energies have no zero-point or thermal part, and no spin–orbit coupling. The cell is neutral, and the surface has no defects but those named."}, "known_errors": ["Against 87 measured barriers on flat faces, mostly of metals, r²SCAN+rVV10's median error is 26% (0.08 eV), more often too high than too low, which misses our mark of 20%. Between cases that share an adatom or a substrate and differ by over 0.1 eV, it has the right order in 169 of 186 pairs, with a mean error of 47% of the mean difference. The measurements have errors too, and those of different laboratories sometimes differ severalfold. Only 9 of them aren't on metals (Ge(001), Si(001), TiO2(110), graphene), and there the median error is 31% (0.09 eV), or 26% in PBEsol.", "Against 26 measured adsorption energies of metal atoms, nearly all on metals, r²SCAN+rVV10's median error is 26% (0.53 eV; always guessing the measured median gives 15%), and it binds too strongly in 21. That misses our mark of 10%.", "A harder search from other starts, begun on another potential, was made for 19 random cases of this sort (4 slower ones, on the less symmetric faces above all, had not ended, and may do worse). It changed 1 of 18 barriers by over 0.03 eV (+0.12 eV), and 3 more had a value in only one of the searches. Rearranged structures are only met by chance, and it met one over 0.1 eV below the usual search's lowest in 4 of those cases. In one its lowest site was 0.1 eV (3%) lower.", "Thicker or wider slabs of this sort weren't tried with an adatom."], "meanings": "An adsorption energy is from the clean slab and the free atom, and is negative where the atom binds. A barrier for hopping is the highest saddle on the lowest route that was found from the adatom's lowest site to a copy of it, less that site's energy. A structure counts as rearranged, and not as a site, if an atom of the slab has left its place, or if the adatom lies over 2 Å below where it would touch the slab from above (by covalent radii).", "energies_eV": {"barrier for hopping, in the easiest direction": {"r²SCAN+rVV10": 0.167, "rev-vdW-DF2": 0.111, "RPBE": 0.094}, "adsorption energy": {"r²SCAN+rVV10": -3.154, "rev-vdW-DF2": -2.907, "RPBE": -2.453}}, "agreement_between_methods": ["The barrier for hopping spans 0.073 eV among these 3 methods, or 59% of their mean size.", "The adsorption energy spans 0.701 eV among these 3 methods, or 25% of their mean size.", "They agree on the sign of each energy that more than one of them gives."], "rates_per_second": {"about": "At 25, 100, 250 and 400 °C, for crossing one copy of that saddle from the site that its barrier counts from, by transition-state theory with no tunnelling or recrossing. Every method takes r²SCAN+rVV10's prefactors, which treat the adatom alone, on a held slab, as a quantum harmonic oscillator. The prefactors haven't been checked against measurements, and an error of 0.1 eV in a barrier changes a rate 49-fold at 25 °C and 5.6-fold at 400 °C.", "hopping, in the easiest direction": {"prefactor": "4.9e12, 4.9e12, 4.9e12, 4.9e12 (from vibrations of 2.1, 2.1 and 3.7 THz at the site, and 1.6 and 2.0 THz across the saddle)", "note": "The barrier is under 3 kT from 100 °C in RPBE, and from 250 °C in rev-vdW-DF2, and from 400 °C in r²SCAN+rVV10. The motion is then no longer by separate hops, and the rate is only a scale.", "r²SCAN+rVV10": "7.4e9, 2.7e10, 1.2e11, 2.7e11", "rev-vdW-DF2": "6.6e10, 1.6e11, 4.2e11, 7.2e11", "RPBE": "1.3e11, 2.6e11, 6.1e11, 9.6e11", "fastest_over_slowest": "17, 9.7, 5, 3.5"}}, "routes_in_r²SCAN+rVV10": {"barrier for hopping, in the easiest direction": "Routes of this height span the whole plane. On the corrected potential one of them has 2 moves, of 1.7 and 1.7 Å, and advances by (2.5, 1.4) Å."}, "sites_and_saddles_in_r²SCAN+rVV10": {"lowest site": {"nearest_neighbours_A": "3 W at 2.78", "height_over_the_clean_slab's_outermost_atom_A": 2.22, "most_displaced_atom_of_the_slab": "W, by 0.02 Å", "adatom's_Bader_charge_e": 0.03, "adatom's_Hirshfeld_moment_muB": 0.0, "change_in_the_work_function_eV": -0.24, "atoms_around_the_adatom_A": "Ga 0.00 0.00 0.00; W -0.85 -1.47 -2.20; W -0.85 1.47 -2.20; W 1.69 0.00 -2.20; C -1.68 0.00 -3.57; C 0.84 1.46 -3.57; C 0.84 -1.46 -3.57; W -3.35 0.00 -2.23; W 1.68 2.90 -2.23; W 1.68 -2.90 -2.23"}, "saddle of the hop": {"energy_over_the_lowest_site_eV": 0.167, "nearest_neighbours_A": "2 W at 2.73", "height_over_the_clean_slab's_outermost_atom_A": 2.3, "most_displaced_atom_of_the_slab": "W, by 0.02 Å", "adatom's_Bader_charge_e": 0.07, "adatom's_Hirshfeld_moment_muB": 0.17, "cell's_moment_muB": 0.4, "change_in_the_work_function_eV": -0.17, "adatom's_rough_share_of_the_motion_along_the_path": 0.99, "atoms_around_the_adatom_A": "Ga 0.00 0.00 0.00; W -1.29 -0.71 -2.30; W 1.27 0.76 -2.30; W 1.24 -2.14 -2.29; W -1.27 2.21 -2.29; C 0.40 -0.70 -3.65"}, "other site 1": {"energy_over_the_lowest_site_eV": 0.05, "nearest_neighbours_A": "3 W at 2.76", "height_over_the_clean_slab's_outermost_atom_A": 2.2, "most_displaced_atom_of_the_slab": "W, by 0.02 Å", "adatom's_Bader_charge_e": -0.02, "adatom's_Hirshfeld_moment_muB": 0.0, "change_in_the_work_function_eV": -0.13, "atoms_around_the_adatom_A": "Ga 0.00 0.00 0.00; W 0.84 1.46 -2.19; W 0.84 -1.47 -2.19; W -1.69 0.00 -2.19; C 0.00 0.00 -3.55; W -1.68 2.90 -2.20; W 3.35 0.00 -2.20; W -1.68 -2.90 -2.20"}}, "clean_surface": {"work_function_eV": {"r²SCAN+rVV10": 5.18, "rev-vdW-DF2": 5.11, "RPBE": 4.81}, "top_layer's_d_band_centre_from_the_Fermi_level_eV": {"r²SCAN+rVV10": {"W": 0.45}}}, "free_atom": {"moment_muB": {"r²SCAN+rVV10": 1.0, "rev-vdW-DF2": 1.0, "RPBE": 1.0}}, "run_times": ["r²SCAN+rVV10 relaxation of a clean slab (84 atoms): 477 s on 16 vCPUs (Intel Xeon).", "search for sites and paths on the learned potential PET-MAD-S v1.6.0 (85 atoms): 128 s on 8 vCPUs (AMD EPYC).", "r²SCAN+rVV10 single points that steer the search in the DFT code, 3 runs (85 atoms): 15 to 18 s each on one H100.", "search for sites and paths on the learned potential PET-MAD-S v1.6.0, corrected to the DFT points so far, 3 runs (85 atoms): 133 to 280 s each on 8 vCPUs (AMD EPYC, Intel Xeon).", "r²SCAN+rVV10 points that settle a minimum, and its search for lower states, in the DFT code, 2 runs (85 atoms): 44 to 86 s each on one H100.", "r²SCAN+rVV10 points that settle a saddle, and its search for lower states, in the DFT code (85 atoms): 60 s on one H100.", "r²SCAN+rVV10 single point of a clean slab, with the search for lower states, in the DFT code (84 atoms): 567 s on 16 vCPUs (AMD EPYC).", "r²SCAN+rVV10 states of a free atom in the DFT code (1 atoms): 423 s on 8 vCPUs (Intel Xeon).", "r²SCAN+rVV10 single points for the adatom's vibrations in the DFT code, 2 runs (85 atoms): 27 to 31 s each on one H100.", "rev-vdW-DF2 relaxation of a clean slab, 2 runs (84 atoms): 36 to 369 s each on 16 vCPUs (AMD EPYC).", "rev-vdW-DF2 single point of a clean slab, with the search for lower states, in the DFT code (84 atoms): 295 s on 16 vCPUs (AMD EPYC).", "rev-vdW-DF2 states of a free atom in the DFT code (1 atoms): 117 s on 8 vCPUs (AMD EPYC).", "rev-vdW-DF2 points that settle a minimum, and its search for lower states, in the DFT code, 2 runs (85 atoms): 33 to 37 s each on one H100.", "rev-vdW-DF2 points that settle a saddle, and its search for lower states, in the DFT code (85 atoms): 67 s on one H100.", "RPBE relaxation of a clean slab, 2 runs (84 atoms): 22 to 275 s each on 16 vCPUs (AMD EPYC).", "RPBE single point of a clean slab, with the search for lower states, in the DFT code (84 atoms): 259 s on 16 vCPUs (AMD EPYC).", "RPBE states of a free atom in the DFT code (1 atoms): 42 s on 8 vCPUs (AMD EPYC).", "RPBE points that settle a minimum, and its search for lower states, in the DFT code, 2 runs (85 atoms): 36 to 69 s each on one H100.", "RPBE points that settle a saddle, and its search for lower states, in the DFT code (85 atoms): 49 s on one H100."]}